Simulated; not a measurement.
{"formula": "CaSeO3·6H2O", "space_group": "R3", "property": "spin–orbit splittings at the band edges", "method": {"name": "r²SCAN with spin–orbit coupling", "program": "dft", "known_error": "In our tests on 11 semiconductors with no atom heavier than tellurium, r²SCAN's split-off energies were typically 5% under the measured ones (in Carrier and Wei, arXiv:cond-mat/0403409), while its gaps are usually too narrow, and its spin splittings have had only one test against measurement (Sakano et al., arXiv:1205.3005)."}, "notes": ["The bands, and so the gap, were made self-consistent with spin–orbit coupling, with no atom moved.", "Coordinates of k are in the reciprocal axes of the conventional cell.", "The remaining notes are on the crystal's structure and ground state.", "In a crystal of molecules, the gap in r²SCAN+rVV10 was typically 35 to 45% narrower than by G₀W₀ in our tests."], "values": {"r²SCAN_gap_without_the_coupling_eV": 5.65, "r²SCAN_gap_with_the_coupling_eV": 5.64, "valence_top_at": "near k = (0.03, 0, 0.61)", "conduction_bottom_at": "near k = (0.31, 0.67, 0.06)", "valence_spin_splitting_meV": 1, "conduction_spin_splitting_meV": 39, "conduction_spin_splitting_coefficient_α_eV_Å": 0.14}, "structure": {"cell": {"a": 9.196, "c": 8.935}, "sites": [["Ca", "3a", 0, 0, -0.0072], ["H", "9b", 0.0096, 0.4055, 0.8103], ["H", "9b", 0.0157, 0.5548, 0.4994], ["H", "9b", 0.0233, 0.1881, 0.2687], ["H", "9b", 0.105, 0.7565, 0.4916], ["Se", "3a", 0, 0, 0.5354], ["O", "9b", 0.0043, 0.2007, 0.1606], ["O", "9b", 0.0064, 0.7897, 0.8579], ["O", "9b", 0.052, 0.1853, 0.4491]], "relaxed_in": "r²SCAN+rVV10", "starting_structure": "a guess, made by putting other elements into another crystal's structure, and relaxing or resizing it with learned potentials"}, "ground_state": {"method": "r²SCAN+rVV10", "program": "dft", "energy_above_hull_meV_per_atom": 5, "magnetic_order": "none"}, "notes_on_the_results": {"notes": ["Without the coupling, neither edge is a threefold level that lies clear of the other bands, so no split-off energy is given.", "Spins at the valence edge: the band's two branches lie within 1 meV of each other. The edge is a valley away from the k-points at which time reversal makes them meet, so it has no linear coefficient.", "Spins at the conduction edge: the band's two branches lie 39 meV apart. The edge lies 0.149 Å⁻¹ from the zone-boundary point k = (0.5, 0.5, 0), where time reversal makes them meet, and 5.9 meV lower than the band there. Near that point they part by 2αk, with a linear coefficient α of 0.14 eV Å roughly along [3 −2 1], 0.08 roughly along [1 1 0], and next to nothing at right angles to both. The spins mix Rashba's pattern with Dresselhaus's. Their component along any one axis makes up at most 77% of their squared length, with each direction of k weighted by its splitting squared. Rashba's pattern makes up 51% of the spins' squared length, with the same weights."]}, "run_times": {"this_property": ["r²SCAN single point (23 atoms, 54 k-points): 11 s on 4 vCPUs (Intel Xeon).", "r²SCAN single point (23 atoms, 160 k-points): 6 s on 16 vCPUs (Intel Xeon).", "r²SCAN single point with band energies, 2 runs (23 atoms, 54 k-points): 14 s (bands at 71 k-points) and 15 s (bands at 52 k-points) on 16 vCPUs (Intel Xeon).", "r²SCAN single point with band energies (23 atoms, 54 k-points, bands at 15 k-points): 17 s on 4 vCPUs (Intel Xeon).", "r²SCAN+SOC single point with band energies (23 atoms, 54 k-points, with a search for the band edges over many further k-points): 48 s on 16 vCPUs (Intel Xeon).", "Together these used 24 vCPU-minutes."]}}